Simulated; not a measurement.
{"formula": "BaLa2O4", "space_group": "Fd-3m", "property": "Seebeck coefficient against doping and temperature", "of": {"carriers": "holes"}, "method": {"name": "Boltzmann equation at a constant relaxation time, on HSE06's bands with spin–orbit coupling, as our own script fitted them to its levels and r²SCAN's", "program": "The DFT code and BoltzTraP2 26.3.1", "known_error": "In our only tests with gaps over 1 eV in r²SCAN, on three oxides and TiCoSb, whose gaps reach 2.2 eV, it fell short of all 14 measured coefficients, typically by a third."}, "notes": ["BoltzTraP2 interpolated the bands from 39 k-points that symmetry leaves distinct, and misses further points near the edges by about 3 meV.", "Each mass is that of one parabolic band with as many holes and the same conductivity or Seebeck coefficient.", "While one sign of carrier conducts, the coefficient depends on how the relaxation time changes with energy, and not on its length. The second set of values has scattering in proportion to the density of states, which in doped crystals missed measurements by more, nearly always falling short, and sometimes had the wrong sign.", "Doping only moves the Fermi level in the static crystal's bands, which is crude at 10²¹ per cm³. Phonon drag and polarons are left out, and whether the crystal can be so doped or so heated isn't calculated.", "The remaining notes are on the crystal's structure and ground state.", "The gap in r²SCAN is typically 20 to 30% too narrow, by our tests."], "caution": "Some of these results are doubtful; see the notes after them.", "structure": {"origin_choice": 2, "cell": {"a": 10.492}, "sites": [["Ba", "8a", 0.125, 0.125, 0.125], ["La", "16d", 0.5, 0.5, 0.5], ["O", "32e", 0.2679, 0.2679, 0.2679]], "relaxed_in": "r²SCAN", "starting_structure": "a calculated one from the Materials Project"}, "values": {"net_doping_per_cm3": [1e+18, 1e+19, 1e+20, 1e+21], "seebeck_coefficient_microvolt_per_K": {"300 K": [680, 483, 296, 142], "600 K": [789, 591, 394, 202], "900 K": [835, 636, 438, 241]}, "seebeck_coefficient_with_scattering_by_density_of_states_microvolt_per_K": {"300 K": [555, 357, 170, 37], "600 K": [692, 493, 297, 114], "900 K": [762, 563, 366, 172]}, "conductivity_over_relaxation_time_1e18_per_ohm_m_s": {"300 K": [0.015, 0.15, 1.5, 12], "600 K": [0.0083, 0.082, 0.81, 7.2], "900 K": [0.005, 0.05, 0.5, 4.6]}, "fermi_level_below_the_valence_band_top_eV": {"300 K": [-0.13, -0.07, -0.01, 0.07], "600 K": [-0.35, -0.23, -0.11, 0.02], "900 K": [-0.6, -0.42, -0.24, -0.06]}, "conductivity_mass_in_electron_masses": {"300 K": [1.8, 1.8, 1.9, 2.3], "600 K": [3.4, 3.4, 3.5, 3.9], "900 K": [5.6, 5.6, 5.7, 6.2]}, "seebeck_mass_in_electron_masses": {"300 K": [4.2, 4.3, 4.6, 5.6], "600 K": [4.9, 4.9, 4.9, 4.9], "900 K": [4.7, 4.7, 4.7, 4.5]}, "highest_power_factor_over_relaxation_time_1e10_W_per_m_K2_s": {"300 K": 25, "600 K": 29, "900 K": 27}, "doping_at_that_power_factor_per_cm3": {"300 K": 9e+20, "600 K": 1e+21, "900 K": 1e+21}, "seebeck_coefficient_at_that_power_factor_microvolt_per_K": {"300 K": 147, "600 K": 202, "900 K": 241}, "gap_of_these_bands_eV": 4.81}, "ground_state": {"method": "r²SCAN", "program": "dft", "energy_above_hull_meV_per_atom": 22, "magnetic_order": "none"}, "notes_on_the_results": {"notes": ["The bands are r²SCAN's, corrected by a fit to HSE06's own levels at 32 k-points. Near the edges the fit misses a point that is left out of it by about 3 meV, on average.", "The bands have a gap of 4.81 eV, against a gap of 3.92 eV in r²SCAN with spin–orbit coupling. HSE06 places f bands only roughly, so these results would be unreliable if the narrow f bands of La lay near a band edge, which this calculation doesn't tell.", "Within 0.3 eV of their top, the valence bands have maxima at Γ (one valley, shared by 2 bands), at Γ (one valley, 0.03 eV lower), at X (3 valleys, shared by 2 bands, 0.07 eV lower), at a point near k = (0.72, 0, 0) (6 valleys, 0.20 eV lower) and further off at other points. Here k is in the reciprocal axes of the conventional cell. Valleys with a barrier of under 15 meV between them count as one.", "The highest power factor is sought among the dopings of 10¹⁷ to 10²¹ per cm³ that give the coefficient the carriers' own sign, and leave the Fermi level within 0.5 eV of the gap. At 600 and 900 K it is still rising at one of those limits.", "The remaining notes are on the crystal's structure and ground state.", "The crystal lies 22 meV per atom above another structure of this formula, one from the Materials Project in space group Pnma."]}, "run_times": {"this_property": ["r²SCAN+SOC single point with band energies, 4 runs (14 atoms, 3×3×3 k-mesh): from 9 s (bands at 10 k-points) to 24 s (bands at 38 k-points) on 16 vCPUs (AMD EPYC), summing to 55 s.", "r²SCAN+SOC single point with band energies (14 atoms, 3×3×3 k-mesh, bands at 3 k-points): 18 s on 4 vCPUs (AMD EPYC).", "Gaussian-process model of a hybrid's correction to the bands, 3 runs: 1 to 2 s each on 4 vCPUs (AMD EPYC), summing to 5 s.", "HSE06+SOC single point with band energies, 2 runs (14 atoms, 16 k-points, light settings): 95 s (bands at 11 k-points) and 2.2 min (bands at 18 k-points) on 16 vCPUs (AMD EPYC).", "BoltzTraP2, band interpolation and Boltzmann transport (14 atoms, 18 bands, 39 irreducible k-points): 5 s on 4 vCPUs (AMD EPYC).", "BoltzTraP2, band interpolation and search for valleys (14 atoms, 18 bands, 39 irreducible k-points): 3 s on 4 vCPUs (AMD EPYC).", "Together these used 77 vCPU-minutes."]}}